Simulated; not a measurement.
{"formula": "Na4U3NpN8", "space_group": "R-3m", "property": "electric field gradients and quadrupole couplings", "method": {"name": "r²SCAN", "program": "dft", "known_error": "In our tests on 74 crystals, none a known magnet or with a U, 83 quadrupole couplings lay typically 10% from the measured ones, but small ones can be far off, and in four salts with nearly degenerate d orbitals Fe's Mössbauer splittings were mostly 1.6 to 3 times too large."}, "notes": ["The gradients are for atoms at rest. Vzz is the tensor's principal value of largest size. A coupling is the size of eQVzz/h, for the isotope's tabulated quadrupole moment Q (Stone, IAEA, INDC(NDS)-0833, 2021). A site's number counts its element's sites in the structure's order.", "Spin–orbit coupling is left out, which can move the gradients at and beside U and Np. In our tests it moved some heavy elements' by next to nothing, and Bi's in Bi₂Se₃ by over half.", "The remaining notes are on the crystal's structure and ground state.", "A partly filled 5f shell has several states in r²SCAN, and a calculation can end in one that is up to 0.1 eV per atom above the lowest, with another gap and another ranking of the magnetic orders. In our tests against measurement, r²SCAN bound U₂N₃ too strongly, by 0.12 to 0.15 eV per atom, though it had UN's formation energy right.", "The ground state's moments on uranium and neptunium are the spins alone, without the orbital moments that spin–orbit coupling brings. The real moments on uranium and neptunium, and their order, may be quite different, or they may vanish.", "r²SCAN puts the filled 5f levels of uranium and neptunium too high and the empty ones too low, so the real gap may be much wider than r²SCAN's.", "The ground state's two gaps alone don't show whether spin–orbit coupling has inverted the bands.", "With spin–orbit coupling a gap in r²SCAN is usually too narrow, unless the bands are inverted, so it needn't be nearer the real one than the gap without.", "r²SCAN can choose the wrong magnetic order, or give one to a crystal that really has none."], "caution": "The crystal's structure or ground state is in some doubt; see the notes after the results.", "values": {"sites": {"Na1": {"Vzz_1e21_V_per_m2": -0.78, "asymmetry": 0.08, "Vzz_axis": "at 45° to its shortest bond (to N)", "isotope": "23Na", "quadrupole_coupling_size_MHz": 1.96, "highest_NQR_line_MHz": 0.982}, "Na2": {"Vzz_1e21_V_per_m2": -0.67, "asymmetry": 0.29, "isotope": "23Na", "quadrupole_coupling_size_MHz": 1.69, "highest_NQR_line_MHz": 0.856}, "U": {"Vzz_1e21_V_per_m2": null}, "Np": {"Vzz_1e21_V_per_m2": null}, "N1": {"Vzz_1e21_V_per_m2": 1.63, "asymmetry": 0.29, "isotope": "14N", "quadrupole_coupling_size_MHz": 0.804, "highest_NQR_line_MHz": 0.662}, "N2": {"Vzz_1e21_V_per_m2": 1.86, "asymmetry": 0.12, "isotope": "14N", "quadrupole_coupling_size_MHz": 0.919, "highest_NQR_line_MHz": 0.716}}}, "structure": {"cell": {"a": 7.035, "c": 16.824}, "sites": [["Na", "3a", 0, 0, 0], ["Na", "9e", 0.5, 0, 0], ["U", "9d", 0.5, 0, 0.5], ["Np", "3b", 0, 0, 0.5], ["N", "6c", 0, 0, 0.2288], ["N", "18h", 0.1604, 0.8396, 0.1059]], "relaxed_in": "r²SCAN", "starting_structure": "a calculated one from the Alexandria database"}, "ground_state": {"method": "r²SCAN", "program": "dft", "energy_above_hull_meV_per_atom": 7, "magnetic_order": "ferromagnetic", "kind_of_order_is_decided_in_this_method": false}, "notes_on_the_results": {"notes": ["In 10²¹ V/m², Vzz comes out as +81.8 (asymmetry 0.12) at U and +88.1 (asymmetry 0.07) at Np. That isn't given as a value, since the f shell may be partly filled, and this calculation can't be relied on for which of its orbitals are filled.", "The gradients are those of the magnetic state, whose order, uneven filling of the orbitals or slight distortion can give a site a gradient or an asymmetry that the structure's symmetry forbids. Where it makes a site's atoms differ, the largest is given. Vzz runs from −0.67 to −0.51 at Na2 and from +1.70 to +1.86 at N2. An NQR line leaves out the hyperfine field of that order, which would split it.", "The remaining notes are on the crystal's structure and ground state.", "A distortion to a lower symmetry strains the crystal by up to 0.3% and shifts atoms by up to 0.06 Å, which is averaged out in the structure that is given."]}, "run_times": {"this_property": ["r²SCAN single point with electric field gradients (32 atoms, 512 k-points, spin-polarised): 21 min on 16 vCPUs (AMD EPYC)."]}}